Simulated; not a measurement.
{"title": "GeH₃* → GeH₂* + H*, at the two atoms of one dimer (Ge–GeH₃ and Sn–H) on Ge(001)-2×1", "sort": "decomposition of an adsorbed fragment", "process": "epitaxy on Ge from the vapour, or its doping, pretreatment or contamination", "equation": "GeH₃* → GeH₂* + H*", "surface": "Ge(001)-2×1: rows of dimers, eight to a cell. It is clean but for the reacting site. The site is the two atoms of one dimer (Ge and Sn), of which the first bears GeH₃ and the second H. In the equation, * marks a group on the surface.", "series": [{"series": "decomposition of an adsorbed fragment, as the site's atoms change (reaction: GeH₃* → GeH₂* + H*; crystal: Ge; face: (001)-2×1; cover of the other sites: none; site: the two atoms of one dimer; other atom's group: H)", "what_changes": "the site's atoms", "here": "at the two atoms of one dimer (Ge–GeH₃ and Sn–H)"}, {"series": "decomposition of an adsorbed fragment, as the reaction changes (crystal: Ge; face: (001)-2×1; cover of the other sites: none; site: the two atoms of one dimer; site's atoms: Ge and Sn; other atom's group: H)", "what_changes": "the reaction", "here": "GeH₃* → GeH₂* + H*, at the two atoms of one dimer (Ge–GeH₃ and Sn–H)"}], "method": {"slab": "The slab has 7 atomic layers, and was built at the bulk's r²SCAN+rVV10 lattice constants. Its lowest two layers are held, as is the underside's ending of H. The top's reconstruction and cover were chosen, and weren't tested against others. For this record DFT relaxed all but the 64 held atoms of the slab's 149 (SnGe₁₁₂H₃₆), in a periodic cell of 16.00 by 16.00 Å at 90° (2.56 nm²) that is 25 Å high.", "dft": "Plane-wave PAW DFT in our DFT code, with a cutoff of 510 eV (around which the plane waves fade out), the single k-point (0.25, 0.25), Gaussian smearing of 0.02 eV and a dipole correction. Structures were converged on r²SCAN+rVV10's own forces, to 0.03 eV/Å unless a doubt says otherwise, by our optimiser, in which a learned potential only chooses the next point. Each energy is then a single point with a search for lower electronic states, magnetic ones included. The values in HSE06-D3(BJ), rev-vdW-DF2 and RPBE are such single points on r²SCAN+rVV10's structures, and not those methods' own minima or saddles. RPBE has no dispersion term, so can put a state that dispersion binds, as it does a large adsorbed molecule, far too high.", "search": "Paths were searched with the potential PET-MAD (PET-MAD-S 1.6, learned from r²SCAN without spin), with D3(BJ) added. From 7 choices of reacting atoms it relaxed 100 poses with the bonds half made, tried to climb from 10 of them to saddles, and drove the bonds from 10 other starts, and found 5 paths, repeats included. The choices were of these sorts: the group's H moves to a surface Ge atom that is two bonds from its site, and its Ge atom bonds to a surface Sn atom that is bonded to its site; the group's H moves to a surface Ge atom that is two bonds from its site, and its Ge atom bonds to a surface Ge atom that is two bonds from its site; the group's H moves to a surface Ge atom that is three or more bonds from its site, and its Ge atom bonds to a surface Sn atom that is bonded to its site; the group's H moves to a surface Ge atom that is three or more bonds from its site, and its Ge atom bonds to a surface Ge atom that is two bonds from its site. 2 of the lowest paths were then tried in DFT. The record gives one that runs downhill from the gas if there is one, and otherwise the lowest, preferring those without side reactions. Each saddle has a negative curvature in DFT, and was followed down on both sides. A lower path, or another reaction altogether, may exist.", "warnings": "The optimiser's points go through the program's interface for dynamics, which can warn of a trajectory's energy whenever the search jumps to an unrelated structure. A real change of electronic state at a given structure shows against its single point, and is then listed as a doubt."}, "known_errors": ["This sort of step missed our check against measurements. Against a barrier that we estimated from the measured lifetime of SiH₃ on Si(001) and an assumed prefactor, with zero-point terms added and the lowest of our mechanisms, r²SCAN+rVV10 was 0.34 eV too low (36% of its size). On the same structures the error was 0.34 eV (37%) in HSE06-D3(BJ), 0.53 eV (56%) in rev-vdW-DF2, 0.40 eV (43%) in RPBE.", "In 94 random steps of this kind, a second search with two to four times the tries found a path more than 0.1 eV lower, or one with no barrier, in 6, where barriers averaged 1.0 eV. Six slower ones hadn't ended, and neither search can find a mechanism that wasn't among its routes.", "On our structures, mostly of non-metals, VASP's single points repeated 133 of r²SCAN+rVV10's barriers to 0.008 eV on average (1% of their mean size), and 159 reaction energies to 0.012 eV (1%). A finer k-mesh moved such values by under 0.01 eV on average (under 1%), and by 0.17 eV at most.", "Energies are electronic ones, extrapolated to no smearing, with no zero-point, thermal or entropy terms and no spin–orbit coupling. They hold for this slab and coverage, and the slab's size wasn't varied for this case."], "doubts": ["Some of these results are doubtful; see the notes after them."], "reacting_bonds": {"site_and_mechanism": "the group's H moves to a surface Ge atom that is three or more bonds from its site", "bonds_to_form": ["H147–Ge10"], "bonds_to_break": ["Ge146–H147"]}, "outcome": "One saddle was found on the path.", "values": [{"quantity": "barrier", "definition": "The energy of the saddle less that of the surface before the step.", "eV": null}, {"quantity": "reverse barrier", "definition": "The energy of the saddle less that of the path's end.", "eV": null}, {"quantity": "reaction energy", "definition": "The energy of the path's end less that of the surface before the step. It's negative where the step releases energy. The product is the minimum in which this path ends, and may not be the lowest.", "eV": {"r²SCAN+rVV10": 0.54, "HSE06-D3(BJ)": 0.61, "rev-vdW-DF2": 0.52, "RPBE": 0.71}, "agreement": "The slab's 3 methods with dispersion agree on the sign, and span 0.09 eV, or 17% of r²SCAN+rVV10's value. RPBE, without dispersion, has the same sign as r²SCAN+rVV10."}, {"quantity": "reaction energy to the lowest product found", "definition": "The same equation's energy, to the lowest product of a separate search over sites and conformers, which was built by rule and relaxed by DFT. No path to that product was calculated. This case's series take this value. Its route or site, before it relaxed: the group's Ge atom bridges to a Ge atom of the next dimer along the row, and what it loses takes that dimer's other atom. In it Ge15 is bonded to Ge27, Ge16, Ge146 and Ge31; Ge16 is bonded to H147, Ge28, Ge32 and Ge15; Ge146 is bonded to H149, H148, Ge11 and Ge15; H147 is bonded to Ge16.", "eV": {"r²SCAN+rVV10": -0.38, "HSE06-D3(BJ)": -0.31, "rev-vdW-DF2": -0.22, "RPBE": -0.15}, "agreement": "The slab's 3 methods with dispersion agree on the sign, and span 0.16 eV, or 42% of r²SCAN+rVV10's value. RPBE, without dispersion, has the same sign as r²SCAN+rVV10."}], "notes": ["No rate is given, since the barrier or the vibrations that were calculated don't support one."], "states": {"about": "All of these are r²SCAN+rVV10's, unless a key names another method. An atom's number is its place in the cell, and a bonded neighbour is any atom within about 1.3 times the sum of the covalent radii, which at a saddle can be a mere contact. Energies count from the surface before the step, with any arriving gas far away. An imaginary wavenumber is from DFT's curvature along a direction that the optimiser's model gave, so its size is a lower limit. Stiff vibrations are the harmonic ones above 1300 cm⁻¹, of the atoms around the reacting bonds alone. Bader's charges are left out where their basins were doubtful, and on a slab with covalent bonds between like atoms, where their signs can mislead. Löwdin's are on another scale, and are too positive by the electrons that their orbitals miss, as their mean shows. A slab's gap and edges are those of the whole thin slab at its k-points, surface states and underside included, so they aren't the material's own. Those points omit Γ, so they can overstate even the slab's gap, and serve only to compare states. The dipole is the whole cell's, and is positive where its positive end is on top.", "in_order": [{"state": "the surface before the step", "is": "a minimum", "energy_eV": 0.0, "lengths_Å": {"H147–Ge10": 3.4, "Ge146–H147": 1.53}, "stiff_vibrations_per_cm": [2086, 2125, 2137], "bonded_neighbours_Å": {"Ge10": "Ge22 2.44, Ge26 2.44, Ge9 2.53", "Ge15": "Ge31 2.44, Ge27 2.45, Ge16 2.52", "Ge146": "H148 1.53, H149 1.53, H147 1.53, Ge11 2.42", "H147": "Ge146 1.53"}, "loewdin_charges_e": {"Ge10": 0.2, "Ge15": 0.2, "Ge146": 0.29, "H147": -0.05, "mean of all atoms": 0.03}, "gap_eV": {"r²SCAN+rVV10": 0.75, "HSE06-D3(BJ)": 1.1}, "band_edges_from_the_vacuum_eV": {"r²SCAN+rVV10": {"highest_filled": -5.11, "lowest_empty": -4.36}, "HSE06-D3(BJ)": {"highest_filled": -5.22, "lowest_empty": -4.11}}, "dipole_e_Å": -0.06}, {"state": "the path's start", "is": "a minimum", "energy_eV": 0.0, "lengths_Å": {"H147–Ge10": 3.39, "Ge146–H147": 1.53}}, {"state": "the saddle", "is": "a saddle", "energy_eV": 1.19, "lengths_Å": {"H147–Ge10": 1.62, "Ge146–H147": 2.48}, "angles_deg": {"Ge146–H147–Ge10": 127}, "imaginary_wavenumber_per_cm": 225, "stiff_vibrations_per_cm": [1536, 2016, 2060], "bonded_neighbours_Å": {"Ge10": "H147 1.62, Ge22 2.45, Ge26 2.45, Ge9 2.66", "Ge15": "Ge31 2.43, Ge27 2.46, Ge16 2.52", "Ge146": "H149 1.54, H148 1.55, Ge11 2.45", "H147": "Ge10 1.62"}, "loewdin_charges_e": {"Ge10": 0.07, "Ge15": 0.2, "Ge146": 0.35, "H147": -0.06, "mean of all atoms": 0.03}, "gap_eV": {"r²SCAN+rVV10": 0.49, "HSE06-D3(BJ)": 0.76}, "dipole_e_Å": 0.0}, {"state": "the path's end", "is": "a minimum", "energy_eV": 0.54, "lengths_Å": {"H147–Ge10": 1.55, "Ge146–H147": 3.99}, "bonded_neighbours_Å": {"Ge10": "H147 1.55, Ge22 2.46, Ge26 2.47, Ge9 2.59", "Ge15": "Ge31 2.43, Ge27 2.48, Ge16 2.54", "Ge146": "H149 1.53, H148 1.53, Ge11 2.35, Ge27 2.61", "H147": "Ge10 1.55"}, "loewdin_charges_e": {"Ge10": 0.06, "Ge15": 0.2, "Ge146": 0.3, "H147": -0.04, "mean of all atoms": 0.03}, "gap_eV": {"r²SCAN+rVV10": 0.72, "HSE06-D3(BJ)": 1.05}, "dipole_e_Å": -0.03, "other_bonds_since_the_reactants": "Ge27–Ge146 formed"}]}, "structures": {"about": "Positions in Å of the reacting groups and the atoms that hold them, with the vacuum along +z. The slab is periodic in its plane, so two bonded atoms may be printed a cell apart. The minima and saddles are r²SCAN+rVV10's.", "the path's start": "Ge9 0.63 8.00 15.74; Ge10 3.02 8.00 14.92; Ge11 8.67 8.00 15.40; Ge15 9.04 12.05 14.94; Ge16 11.43 12.04 15.74; Ge22 3.92 5.87 14.13; Ge26 3.92 10.13 14.13; Ge27 8.09 9.97 14.05; Ge31 8.09 14.14 14.13; Ge146 7.25 8.02 17.36; H147 5.80 7.94 16.87; H148 7.53 6.84 18.28; H149 7.42 9.33 18.13", "the saddle": "Ge9 0.78 8.00 15.86; Ge10 3.38 8.01 15.29; Ge11 8.60 7.98 15.23; Ge15 9.03 12.09 14.92; Ge16 11.41 12.05 15.76; Ge22 3.91 5.92 14.12; Ge26 3.91 10.08 14.09; Ge27 8.07 10.05 13.95; Ge31 8.06 14.17 14.12; Ge146 6.74 8.90 16.55; H147 4.40 8.06 16.55; H148 7.02 9.48 17.95; H149 5.87 9.92 15.80", "the path's end": "Ge9 0.64 8.00 15.80; Ge10 3.20 8.01 15.36; Ge11 8.89 7.91 15.27; Ge15 9.06 12.14 14.90; Ge16 11.45 12.05 15.76; Ge22 3.85 5.95 14.17; Ge26 3.86 10.06 14.16; Ge27 8.08 10.07 13.94; Ge31 8.04 14.21 14.12; Ge146 7.59 9.49 16.44; H147 3.90 8.01 16.74; H148 8.31 10.53 17.30; H149 6.07 9.60 16.48"}, "notes_on_the_results": {"doubts": ["Another proposed path, which might be lower, came to nothing in DFT. A fragment took another site first."]}, "run_times": ["relaxations with the learned potential PET-MAD and D3(BJ) (149 atoms): 30 s on 8 vCPUs (AMD EPYC).", "r²SCAN+rVV10 relaxation in our DFT code, with the learned potential PET-MAD choosing the steps, 5 runs (149 atoms): 147 to 1,319 s each on 16 vCPUs (AMD EPYC, Intel Xeon).", "r²SCAN+rVV10 single point in our DFT code, with a search for lower electronic states, 9 runs (149 atoms): 213 to 516 s each on 16 vCPUs (AMD EPYC, Intel Xeon).", "search for the step's paths with the learned potential PET-MAD and D3(BJ) (149 atoms): 4,038 s on 16 vCPUs (AMD EPYC).", "r²SCAN+rVV10 search for saddles and their ends in our DFT code, with the learned potential PET-MAD choosing the steps (149 atoms): 15,746 s on 16 vCPUs (AMD EPYC).", "rev-vdW-DF2 single point in our DFT code, with a search for lower electronic states, 4 runs (149 atoms): 261 to 589 s each on 16 vCPUs (AMD EPYC, Intel Xeon).", "RPBE single point in our DFT code, with a search for lower electronic states, 4 runs (149 atoms): 157 to 336 s each on 16 vCPUs (AMD EPYC, Intel Xeon).", "a run of our DFT code that needed more memory, 2 runs (149 atoms): 456 to 859 s each on 16 vCPUs (AMD EPYC, Intel Xeon).", "HSE06-D3(BJ) single point in our DFT code, with a search for lower electronic states, 2 runs (149 atoms): 1,315 to 2,055 s each on 32 vCPUs (AMD EPYC 9755, Intel Xeon).", "r²SCAN+rVV10 force constants by finite differences in our DFT code, 2 runs (149 atoms): 3,480 to 5,258 s each on 16 vCPUs (Intel Xeon).", "search for the lowest product with the learned potential PET-MAD and D3(BJ) (149 atoms): 524 s on 16 vCPUs (AMD EPYC).", "HSE06-D3(BJ) single point in our DFT code, with a search for lower electronic states, 2 runs (149 atoms): 41 s each on one H100."]}